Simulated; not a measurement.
{"formula": "VFe4Ga", "space_group": "C2/m", "property": "orbital make-up of the electronic states", "method": {"name": "r²SCAN, with Löwdin's projections of the states", "program": "our DFT code", "known_error": "In our tests on 61 crystals, our DFT code and VASP agreed within 0.05 eV on a centre and 1 point on a share nine times in ten, but another choice of orbitals often changes a share by 10 to 60% of itself, and typically moves a centre by 0.1 eV, or by 0.3 for an early metal's d and 0.7 for a metal's p."}, "notes": ["Our DFT code projects the states on free atoms' orbitals, made orthogonal by Löwdin's method, and our own script averages over energy, so counts and shares are approximate.", "A shell's centre is the mean energy of the middle 80% of its filled states, over all its element's atoms, and its marks are the means around their 10% and 90% points. Its count includes its share of the bonds, so a formally empty shell has one too.", "Energies are from the Fermi level, and states are counted down to −12 eV, or −17 for V 3d, Ga 4s and Ga 4p. A shell may have gaps between its marks, so its centre is a mean and needn't be a level. Weight in a distant band can pull a mark far out, and the centre too.", "Densities of states are of both spins, and are converged to about 5%, except beside narrow peaks and in dips. Those at the Fermi level are averaged over about 0.1 eV, so beside a steep edge they take in its tail.", "The rest of the states lies in shells that aren't named, such as most elements' outer s, or in no orbital, as between the atoms. Most metals' empty p shells aren't projected on, so their neighbours' counts and shares take in part of that weight.", "The remaining notes are on the crystal's structure and ground state.", "r²SCAN puts the magnetic metals Cr, Fe and Co too low in energy beside many of their compounds, so one that has been made can seem unstable, most of all where that element is among its competing phases.", "r²SCAN can give a metal moments that are too large, or that the real one lacks, and can choose the wrong order."], "structure": {"cell": {"a": 8.955, "b": 2.951, "c": 5.895, "beta": 108.7}, "sites": [["V", "2a", 0, 0, 0], ["Fe", "4i", 0.3259, 0, 0.6697], ["Fe", "4i", 0.3322, 0, 0.1615], ["Ga", "2c", 0, 0, 0.5]], "relaxed_in": "r²SCAN", "starting_structure": "a calculated one from the Alexandria database"}, "values": {"filled_shells": {"V 3d": {"electrons_per_atom": 3.9, "centre_eV": -2.39, "lower_mark_eV": -4.3, "upper_mark_eV": -0.7}, "Fe 3d": {"electrons_per_atom": 6.8, "centre_eV": -2.68, "lower_mark_eV": -4.5, "upper_mark_eV": -0.9}, "Ga 4s": {"electrons_per_atom": 1.2, "centre_eV": -7.59, "lower_mark_eV": -9.9, "upper_mark_eV": -3.2}, "Ga 4p": {"electrons_per_atom": 2.8, "centre_eV": -3.85, "lower_mark_eV": -7.2, "upper_mark_eV": -1.1}}, "states_at_the_fermi_level_per_eV_per_atom": 0.59, "mean_states_per_eV_per_atom_in_ranges_from_the_fermi_level": {"−1.5 to 0 eV": 0.78, "−0.3 to 0 eV": 0.59, "0 to 0.3 eV": 0.65, "0 to 1.5 eV": 0.77}, "shares_at_the_fermi_level_percent": {"Fe 3d": 59, "V 3d": 21, "Ga 4p": 5, "Ga 4s": 2, "the rest": 14}, "states_at_the_fermi_level_per_eV_per_atom_of_its_element": {"V 3d": 0.75, "Fe 3d": 0.52, "Ga 4s": 0.061, "Ga 4p": 0.17}}, "ground_state": {"method": "r²SCAN", "program": "our DFT code", "energy_above_hull_meV_per_atom": 46, "magnetic_order": "ferrimagnetic"}, "notes_on_the_results": {"notes": ["Within 1.5 eV of the Fermi level the density of states, per eV and atom and averaged over about 0.1 eV, is highest (1.54) at the lower end of that range. Within 1.5 eV of the Fermi level it is lowest (0.54) at −0.10 eV."]}, "run_times": {"this_property": ["Our DFT code, r²SCAN single point with density of states (6 atoms, 1,183 k-points, 6,348-point k-mesh for the density of states, spin-polarised): 56 s on 16 vCPUs (AMD EPYC)."]}}